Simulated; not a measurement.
{"formula": "K3Ta2AsS11", "space_group": "Cc", "property": "an insulator's quasiparticle gap, as photoemission measures it", "method": {"name": "G₀W₀, starting from the crystal as relaxed in r²SCAN", "program": "dft", "settings": {"start": "r²SCAN"}, "as_run": ["G₀W₀ from r²SCAN, by the DFT code, on the structure that r²SCAN relaxed in the DFT code, with the screening's full dependence on frequency and without spin–orbit coupling or phonons."], "by_quantity": ["band gap, least direct gap: G₀W₀ from r²SCAN"], "in_general": "One step of many-body perturbation theory corrects a starting functional's band edges for screened exchange and correlation. Excitons, phonons and spin–orbit coupling, which usually lower absorption edges, are left out. Started from r²SCAN it averaged 0.1 eV above 24 simple solids' measured gaps, and started from HSE06 0.3, scattering by 0.2. From r²SCAN, shallow filled d levels left gaps too narrow, by 1.4 eV in CuCl and 0.5 in ZnO, probably partly because our basis is incomplete. The DFT code calculates the quasiparticle levels. Our own scripts extrapolate them in plane waves and k-points, interpolate the corrections onto the crystal's denser bands, and for heavy atoms may estimate spin–orbit coupling from its effect in r²SCAN."}, "notes": ["G₀W₀ from r²SCAN, by the DFT code, on the structure that r²SCAN relaxed in the DFT code, with the screening's full dependence on frequency and without spin–orbit coupling or phonons."], "values": {"band_gap_by_G₀W₀_from_r²SCAN_in_eV": 3.33, "least_direct_gap_by_G₀W₀_from_r²SCAN_in_eV": 3.4, "excess_of_the_least_direct_gap_over_the_band_gap_by_G₀W₀_from_r²SCAN_in_eV": 0.07}, "structure": {"cell": {"a": 14.444, "b": 12.679, "c": 9.607, "beta": 99.81}, "sites": [["K", "4a", 0, 0.0661, 0], ["K", "4a", 0.1236, 0.413, 0.7592], ["K", "4a", 0.2455, 0.0709, 0.6598], ["Ta", "4a", 0.1998, 0.23, 0.2801], ["Ta", "4a", 0.3892, 0.2914, 0.098], ["As", "4a", 0.4626, 0.1496, 0.8344], ["S", "4a", 0.0368, 0.1667, 0.6865], ["S", "4a", 0.0974, 0.3024, 0.0721], ["S", "4a", 0.1176, 0.3488, 0.4263], ["S", "4a", 0.1327, 0.0803, 0.3324], ["S", "4a", 0.2048, 0.2047, 0.0263], ["S", "4a", 0.3028, 0.4562, 0.0386], ["S", "4a", 0.3077, 0.4066, 0.2444], ["S", "4a", 0.3315, 0.2506, 0.4795], ["S", "4a", 0.3668, 0.1666, 0.3103], ["S", "4a", 0.4001, 0.3104, 0.844], ["S", "4a", 0.4066, 0.0993, 0.0324]], "relaxed_in": "r²SCAN", "starting_structure": "a measured one from the Crystallography Open Database"}, "notes_on_the_results": {"notes": ["Band gap by G₀W₀: 3.33 eV, indirect, from the zone-boundary point k = (1, 0, 0) to the zone-boundary point k = (1, 0, −0.5). The least direct gap is 3.40 eV, at a point near k = (0.2, 0.8, −0.37). Here k is in the reciprocal axes of the conventional cell.", "In r²SCAN, G₀W₀'s two edge states lie 2.15 eV apart. With bare exact exchange in place of r²SCAN's exchange and correlation they would lie 8.8 eV apart, so screening takes back 5.5 eV. The quasiparticles' weights Z are 0.76 at the top and 0.78 at the bottom.", "Convergence: 8 k-points, with the screening and the empty bands cut off at 100 eV, give an unconverged 3.32 eV. Extrapolating the mesh, from 4 and 8 points, changes that by −0.03 eV. Extrapolating the basis, by runs with harder PAW files and cutoffs of up to 260 eV on a coarser mesh, and by a remainder that is fitted to higher cutoffs in small cells, changes it by +0.04 eV. The numerical error is about ±0.07 eV, mostly from the basis.", "Spin–orbit coupling narrows r²SCAN's gap by 0.02 eV, and with its effect on each edge G₀W₀ would give about 3.30 eV."], "on_the_method": {"caveats": ["The numerical error is about ±0.07 eV, mostly from the basis."], "uncertainty_of_the_calculation": {"band gap": "0.07 eV"}}}, "run_times": {"this_calculation": ["G₀W₀@r²SCAN quasiparticle energies with their ground state, 2 runs (34 atoms): 37 s (1 k-point, 2,280 bands, 105 eV screening cutoff) and 70 s (4 k-points, 2,102 bands, 100 eV screening cutoff) on 16 vCPUs.", "G₀W₀@r²SCAN quasiparticle energies with their ground state, 3 runs (34 atoms): from 56 s (1 k-point, 4,333 bands, 165 eV screening cutoff) to 5.5 min (1 k-point, 8,413 bands, 260 eV screening cutoff) on 60 vCPUs (AMD EPYC), summing to 7.9 min.", "G₀W₀@r²SCAN quasiparticle energies with their ground state (34 atoms, 1 k-point, 2,102 bands, 100 eV screening cutoff): 37 s on 4 vCPUs (Intel Xeon).", "r²SCAN+SOC single point with band energies (34 atoms, 12 k-points, with a search for the band edges over many further k-points): 1.8 min on 16 vCPUs (Intel Xeon).", "r²SCAN single point with band energies (34 atoms, 12 k-points, bands at 3 k-points): 12 s on 16 vCPUs (Intel Xeon).", "Together these used 9.0 vCPU-hours."]}}